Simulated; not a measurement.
{"formula": "CsGdZnSe3", "space_group": "Cmcm", "property": "Mössbauer parameters", "of": {"nucleus": "155Gd"}, "method": {"name": "r²SCAN+rVV10", "program": "dft", "known_error": "In our tests its isomer shifts missed 17 measured ones by 0.02 mm/s on average, of a range of 0.7."}, "notes": ["The parameters are for atoms at rest. Velocities are for the γ ray of 86.5 keV. The coupling is eQVzz, for the ground level's tabulated quadrupole moment Q of +1270 mb (Stone, IAEA, INDC(NDS)-0833, 2021).", "The isomer shift is against a source in SmPd₃, from the density at the nucleus by a straight line that is fitted to the measured shifts of 17 sites. Thirteen of those sites are in closely related silicides, and none is in an oxide. In our tests on three metals, Vzz was 0.4 to 1.6 times the measured one.", "Spin–orbit coupling is left out, which can move the gradients at and beside Gd. In our tests it moved some heavy elements' by next to nothing, and Bi's in Bi₂Se₃ by over half.", "The gradients are those of the magnetic state, whose order, uneven filling of the orbitals or slight distortion can give a site a gradient or an asymmetry that the structure's symmetry forbids.", "The remaining notes are on the crystal's structure and ground state.", "The gap in r²SCAN+rVV10 is typically 20 to 30% too narrow, by our tests.", "r²SCAN+rVV10 can choose the wrong magnetic order, or give one to a crystal that really has none."], "structure": {"cell": {"a": 4.159, "b": 15.771, "c": 10.997}, "sites": [["Cs", "4c", 0, 0.2592, 0.25], ["Gd", "4a", 0, 0, 0], ["Zn", "4c", 0, 0.5407, 0.25], ["Se", "4c", 0, 0.9459, 0.25], ["Se", "8f", 0, 0.38, 0.5608]], "relaxed_in": "r²SCAN+rVV10", "starting_structure": "a measured one from the Crystallography Open Database"}, "values": {"sites": {"Gd": {"isomer_shift_mm_per_s": 0.51, "quadrupole_coupling_mm_per_s": 2.53, "Vzz_1e21_V_per_m2": 5.75, "asymmetry": 0.27, "Vzz_axis": "towards a neighbouring Se"}}}, "ground_state": {"method": "r²SCAN+rVV10", "program": "dft", "energy_above_hull_meV_per_atom": 0, "magnetic_order": "antiferromagnetic"}, "notes_on_the_results": {"notes": ["No hyperfine field is given, since in our tests at Eu and Gd its contact part was 3 to 8 times the whole measured field."]}, "run_times": {"this_property": ["r²SCAN+rVV10 single point with electric field gradients (24 atoms, 72 k-points, spin-polarised): 1.7 min on 16 vCPUs (AMD EPYC)."]}}